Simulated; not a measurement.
{"film": "amorphous In–Ga–Zn oxide (In:Ga:Zn = 2:2:1)", "atoms_in_a_cell": {"In": 28, "Ga": 28, "Zn": 14, "O": 98}, "method": "Plane-wave PAW calculations in our DFT code, on periodic amorphous cells of about 72 metal atoms, which a learned potential quenched and r²SCAN relaxed. The other methods are single points there, and the nuclei are at rest. DD-PBE0 has 1/ε∞ of exact exchange, and HISS is a double range-separated hybrid. DD-RSH-CAM has Thomas and Fermi's range here, counting the d shells, which isn't fitted to ε(q) as the published method's is. In the gaps that share is 0.278 and that range 1.28 Å⁻¹, while for ε∞ DD-PBE0's share is 1.11 over r²SCAN's ε∞ of the cell. The structures are from the one k-point (¼, ¼, ¼), and the levels and masses from a 2×2×2 mesh that includes Γ. Permittivities are by perturbation theory, with the field on a shifted 2×2×2 mesh. The middle of the smooth cutoff is at 540 eV, or 510 in the hybrids and 570 in TASK, and the ageing's trials were at 330.", "film's_making": "The film is modelled by 8 cubic, periodic and stoichiometric cells of 168 atoms, with no surface and no hydrogen of their own. A learned potential cooled each from a melt, at 10 K/ps from 1,900 to 700 K, at no pressure. r²SCAN relaxed the cells to zero pressure, though a cube keeps a shear stress of about 1 GPa, and aged them: it put a vacancy (neutral, and +2) or a proton at each O, or a hydride beside each metal atom, relaxed, undid that and relaxed again, and kept any form that was over 0.04 eV lower with no O–O or metal–metal bond. A wider search can still find lower ones. A sputtered or ALD film isn't made so, and its structure may differ.", "definitions": "The gap is from the highest filled level to the lowest empty one. The former is a localised tail state, so it isn't a Tauc gap. An edge's zero is the electrostatic potential within 0.5 Å of the O nuclei, less the free atom's, as a mean. It depends on the PAW datasets, so only changes between films in one method mean anything. Those aren't band offsets, since the zero moves with O's neighbours, as a core level does. The mass is the mean of three at the conduction band's minimum, with no carriers. The ions' part is harmonic and at fixed strain, and one soft mode can raise it greatly, so a film's is its cells' median. A metal atom is bonded to each O within 2.65 Å for In, 2.4 for Ga and 2.5 for Zn. The number of atoms that a state is spread over is the inverse of the sum of their shares' squares. Bragg strength is the mean of the three largest |⟨exp(ik·r)⟩|², and crystal-like atoms are counted by Steinhardt's q₆, each for the more ordered of the cations and the anions. A cell that passed 0.35 or 25% was dropped.", "known_errors": "In one cell of InGaZnO₄, Γ alone gave gaps within 0.05 eV (1.1%) of this mesh's in r²SCAN, TASK, HSE06, PBE0, DD-RSH-CAM and G₀W₀, and finer meshes raised r²SCAN's ε∞ by 0.4%. G₀W₀'s gap there, at Γ, was 21% wider from HSE06 than from r²SCAN. Before any ageing, eight cells of InGaZnO₄ that were three times as large had mean gaps at Γ 11 ± 4% narrower in r²SCAN and 7 ± 2% in HSE06 than eight of this size (with standard errors). So the gap isn't converged in size, probably since a larger cell holds a deeper tail state. In r²SCAN those cells were 1.3 ± 0.8% denser, and their mean bonds 0.1 to 0.2% longer. For ten cells drawn at random across the films, r²SCAN in VASP (at 600 eV, with its own PAW datasets) gave gaps at Γ 1.2 to 2.7% narrower than our DFT code's, and pressures of 0.8 to 1.1 GPa, which our DFT code's stiffnesses turn into 0.8 to 1.2% more volume. With harder datasets, at 750 eV and Γ alone, one of them had −0.6 GPa.", "lab_check": "Against measured films, r²SCAN's densities of InGaZnO₄, In₂O₃ and Ga₂O₃ were 2.3% off and the peaks of six bond lengths 0.9% (root mean squares), within our bars of 5 and 2%. Ten measured gaps, of eight compositions from In:Ga:Zn 1:0:1 to Ga₂O₃, were compared with the nearest of ours. On average HSE06's were 21% too narrow, which misses our bar of 15%, r²SCAN's 56%, TASK's 25% and those of G₀W₀ on r²SCAN 6%, while HISS's were 8% too wide, DD-PBE0's 9% and DD-RSH-CAM's 34%. A measured gap is an extrapolated onset, which leaves out the tail states that set these. HSE06's changes with composition were off by 18% of the measured changes (0.14 eV), within our bar of 50%. With no bar set, for InGaZnO₄ and Ga₂O₃ the root of DD-PBE0's ε∞ was 3 to 5% under the refractive index at 620 to 980 nm, and that ε∞ with the ions' part was 1 and 10% over the static permittivity. The masses and edges weren't checked.", "cell": 7, "structure_in_r²SCAN": {"cube's_side_Å": 12.855, "positions_Å": ["In 7.993 0.536 12.240", "In 5.036 9.004 12.180", "In 11.929 9.935 4.884", "In 5.900 3.620 4.503", "In 3.535 1.306 9.117", "In 0.201 2.072 8.264", "In 6.523 6.694 6.170", "In 8.355 1.993 2.851", "In 3.585 4.993 12.580", "In 10.572 8.519 2.228", "In 6.001 11.990 1.382", "In 3.664 10.733 9.750", "In 5.252 2.221 1.579", "In 0.494 0.443 4.911", "In 9.213 11.364 2.658", "In 4.459 6.342 9.698", "In 6.096 3.463 10.972", "In 10.998 3.353 5.025", "In 1.214 11.111 7.443", "In 11.018 11.507 12.395", "In 3.615 5.474 5.942", "In 6.031 0.005 4.423", "In 1.220 12.829 10.972", "In 8.623 5.468 3.854", "In 9.064 2.766 9.143", "In 6.628 0.527 9.274", "In 10.774 12.589 7.577", "In 7.517 4.538 0.819", "Ga 11.553 1.202 2.318", "Ga 3.089 11.749 4.254", "Ga 9.799 9.778 7.854", "Ga 8.130 11.348 5.774", "Ga 11.411 6.385 4.880", "Ga 3.894 8.512 7.287", "Ga 1.840 0.581 1.559", "Ga 8.586 10.722 10.181", "Ga 6.481 8.572 8.951", "Ga 1.009 4.101 5.654", "Ga 12.407 6.979 12.543", "Ga 10.045 2.863 0.019", "Ga 3.980 0.151 12.343", "Ga 1.411 8.619 1.801", "Ga 7.164 7.873 2.741", "Ga 5.748 3.708 7.745", "Ga 0.474 3.547 0.860", "Ga 12.602 11.103 2.201", "Ga 12.306 8.337 7.366", "Ga 8.398 1.447 6.292", "Ga 2.096 8.530 4.768", "Ga 0.685 4.671 10.826", "Ga 2.541 2.975 3.459", "Ga 8.772 4.729 6.909", "Ga 9.499 6.793 8.709", "Ga 10.309 8.317 11.461", "Ga 4.406 9.652 2.513", "Ga 0.313 9.664 10.377", "Zn 4.280 6.451 2.902", "Zn 10.089 5.151 11.402", "Zn 3.345 1.749 6.078", "Zn 9.227 8.508 5.185", "Zn 7.827 9.747 0.324", "Zn 2.230 7.622 11.521", "Zn 1.466 5.689 2.720", "Zn 10.914 4.997 2.018", "Zn 1.606 6.222 8.410", "Zn 11.903 4.901 7.978", "Zn 7.419 6.774 11.260", "Zn 4.760 11.694 6.968", "Zn 2.399 10.506 12.773", "Zn 11.184 1.422 10.641", "O 8.152 9.272 9.154", "O 10.057 5.300 5.557", "O 8.081 11.677 0.791", "O 7.292 1.774 4.853", "O 2.068 9.512 10.992", "O 12.131 8.315 11.094", "O 12.744 0.215 7.083", "O 10.756 7.618 0.316", "O 3.168 1.166 11.068", "O 7.446 12.008 10.664", "O 0.209 3.997 9.231", "O 1.734 2.307 5.037", "O 12.808 5.097 1.677", "O 9.714 4.670 0.509", "O 3.736 0.841 1.217", "O 7.542 1.966 10.642", "O 10.023 4.959 8.510", "O 3.329 7.616 5.784", "O 5.436 3.730 0.169", "O 1.537 2.466 1.960", "O 12.572 5.021 4.573", "O 12.767 6.588 7.582", "O 11.157 7.989 5.694", "O 7.557 6.156 2.142", "O 5.144 9.325 10.001", "O 9.438 6.894 10.620", "O 4.111 7.093 11.801", "O 1.587 3.941 12.295", "O 4.327 4.523 10.658", "O 8.442 8.975 1.998", "O 12.244 11.729 3.904", "O 10.034 9.805 3.920", "O 6.558 12.068 6.409", "O 1.781 6.093 10.396", "O 2.316 4.668 4.237", "O 7.421 4.777 5.492", "O 7.534 3.930 8.184", "O 9.860 11.287 8.966", "O 5.759 8.397 7.217", "O 6.546 0.800 2.509", "O 2.264 1.832 7.703", "O 7.649 11.488 3.998", "O 9.742 3.686 3.260", "O 2.006 7.492 3.218", "O 7.766 7.453 4.516", "O 4.324 2.628 3.435", "O 11.322 10.508 6.870", "O 1.154 7.411 0.363", "O 4.821 12.466 8.833", "O 2.031 4.853 7.000", "O 1.972 12.843 3.277", "O 9.483 2.917 6.445", "O 4.169 0.043 5.423", "O 3.490 10.296 7.542", "O 3.012 9.893 3.916", "O 2.012 12.462 12.817", "O 5.769 9.989 1.067", "O 0.180 1.540 10.344", "O 7.541 4.899 11.615", "O 10.149 0.460 11.962", "O 0.407 9.511 8.556", "O 5.343 8.082 2.937", "O 4.134 11.168 11.827", "O 3.158 7.457 8.577", "O 9.596 10.015 11.625", "O 3.241 9.136 1.132", "O 1.788 11.811 5.647", "O 4.849 3.049 6.253", "O 8.566 9.755 6.494", "O 4.767 11.475 3.114", "O 12.413 3.380 6.659", "O 0.764 9.087 5.932", "O 6.457 6.861 9.602", "O 10.493 6.582 3.201", "O 2.041 11.980 9.238", "O 8.408 2.270 0.635", "O 0.847 10.233 1.048", "O 12.700 0.048 1.450", "O 11.660 2.565 0.930", "O 9.836 0.558 2.549", "O 8.097 1.153 8.059", "O 3.273 5.356 1.716", "O 10.803 1.549 8.719", "O 5.339 2.443 9.085", "O 5.126 5.689 4.545", "O 5.117 5.469 7.532", "O 12.006 1.819 3.991", "O 10.869 10.698 1.417", "O 6.888 3.530 2.614", "O 12.038 5.425 11.669", "O 12.542 11.294 11.038", "O 10.167 3.171 11.030", "O 8.328 6.630 7.315", "O 9.392 12.736 5.987", "O 7.054 8.415 12.089", "O 5.852 0.592 12.658", "O 10.637 8.235 8.419", "O 12.562 9.004 2.940"]}, "network_in_r²SCAN": {"percent_of_atoms_by_their_number_of_bonds": {"In": {"4": 4, "5": 32, "6": 64}, "Ga": {"4": 64, "5": 32, "6": 4}, "Zn": {"3": 7, "4": 79, "5": 14}, "O": {"3": 56, "4": 44}}, "bonds'_quartiles_Å": {"In–O": [2.115, 2.167, 2.245], "Ga–O": [1.844, 1.875, 1.932], "Zn–O": [1.936, 1.987, 2.02]}, "percent_of_linked_polyhedra_that_share": {"a corner": 79, "an edge": 20, "a face": 0}, "radius_of_a_cell's_widest_void_to_the_nuclei_Å": 2.6, "Bragg_strength": 0.16, "percent_of_crystal-like_atoms": 0, "mean_Bader_charges_e": {"In": 1.95, "Ga": 1.95, "Zn": 1.32, "O": -1.3}}, "edge_states_in_HSE06": {"highest_filled": {"atoms_that_it_is_spread_over": 8, "percent_on": {"In": 1, "Ga": 3, "Zn": 11, "O": 85}}, "lowest_empty": {"atoms_that_it_is_spread_over": 145, "percent_on": {"In": 26, "Ga": 14, "Zn": 8, "O": 52}}}, "warnings_on_these_values": ["permittivities: soft_polar_mode"], "values": {"gap, in eV": {"r²SCAN": 1.27, "TASK": 2.24, "HSE06": 2.4, "HISS": 3.34, "DD-PBE0": 3.38, "DD-RSH-CAM": 4.23, "G₀W₀ on r²SCAN": 2.91}, "valence edge against a reference at the O atoms, in eV": {"r²SCAN": -10.01, "TASK": -10.52, "HSE06": -10.86, "HISS": -11.89, "DD-PBE0": -11.48, "DD-RSH-CAM": -12.35}, "conduction edge against a reference at the O atoms, in eV": {"r²SCAN": -8.75, "TASK": -8.28, "HSE06": -8.46, "HISS": -8.54, "DD-PBE0": -8.1, "DD-RSH-CAM": -8.12}, "electron's effective mass, in m₀": {"r²SCAN": 0.236, "TASK": 0.291, "HSE06": 0.259}, "optical permittivity ε∞": {"r²SCAN": 4.03, "DD-PBE0": 3.65}, "ions' part of the static permittivity": {"r²SCAN": 9.9}, "density, in g/cm³": {"r²SCAN": 5.98}, "mean In–O bond, in Å": {"r²SCAN": 2.19}, "mean Ga–O bond, in Å": {"r²SCAN": 1.897}, "mean Zn–O bond, in Å": {"r²SCAN": 1.994}, "mean number of bonds of In": {"r²SCAN": 5.61}, "mean number of bonds of Ga": {"r²SCAN": 4.39}, "mean number of bonds of Zn": {"r²SCAN": 4.07}, "mean number of bonds of O": {"r²SCAN": 3.44}}, "run_times": ["single points in r²SCAN, TASK, HSE06, HISS, DD-PBE0, DD-RSH-CAM, with the search for lower states, in our DFT code (168 atoms): 210 s on one H200.", "G₀W₀ on r²SCAN, in our DFT code (168 atoms): 39 s on one H200.", "effective masses by perturbation theory, in r²SCAN, TASK and HSE06, in our DFT code (168 atoms): 28 s on one H200.", "permittivities by perturbation theory, in r²SCAN and then DD-PBE0, in our DFT code (168 atoms): 165 s on one H200."]}